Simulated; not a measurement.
{"formula": "In3GaN4", "space_group": "Cm", "property": "point defect", "of": {"defect": "N on Ga's site"}, "method": {"name": "DD-RSH-CAM supercell at one k-point, with the atoms relaxed from where r²SCAN left them after a search in PBEsol, and corrected for its size, with r²SCAN's changes of energy in a larger supercell of 144 atoms", "program": "VASP 6.6.1, with our DFT code for the band gap and the permittivities, and pydefect 0.10.1 for the correction", "known_error": "This sort of defect wasn't checked systematically, but donors' levels deeper than 0.1 eV were 0.4 eV from measured ones on average, and anion vacancies' 0.2 eV; those tests had no larger supercell and no relaxation in the hybrid."}, "notes": ["Those differ slightly, which adds to the error of any difference between the runs, and can by itself fail a check.", "Only the nearest neighbours are listed, so longer bonds may be left out.", "A shallow level's depth isn't the hybrid's own, since the model takes its mass and permittivity from the study in r²SCAN."], "caution": "Some of these results are doubtful; see the notes after them.", "values": {"host_band_gap_eV": 0.98, "stable_charges": null, "transition_levels": [{"charges": "+2/+1", "above_valence_band_eV": 0.95, "below_conduction_band_eV": 0.03, "kind": "shallow donor"}, {"charges": "+1/0", "above_valence_band_eV": 0.98, "below_conduction_band_eV": 0.0, "kind": "shallow donor"}]}, "structure": {"cell": {"a": 12.681, "b": 3.449, "c": 5.992, "beta": 117.93}, "sites": [["In", "2a", 0, 0, 0], ["In", "2a", 0.2441, 0, 0.9068], ["In", "2a", 0.4888, 0, 0.4893], ["Ga", "2a", 0.7457, 0, 0.4176], ["N", "2a", 0.1947, 0, 0.2137], ["N", "2a", 0.4337, 0, 0.0975], ["N", "2a", 0.6827, 0, 0.6624], ["N", "2a", 0.9213, 0, 0.5933]], "relaxed_in": "r²SCAN", "starting_structure": "an ordered model of a disordered alloy, made by putting other elements into a structure from the Materials Project or the Crystallography Open Database and relaxing it with the learned potential PET-OMat"}, "ground_state": {"method": "r²SCAN", "program": "our DFT code", "energy_above_hull_meV_per_atom": 47, "magnetic_order": "none"}, "notes_on_the_results": {"notes": ["Charges from +2 to 0 were calculated, in a supercell of 72 atoms whose images lie 10.3 Å apart. There, at one mean-value k-point, away from Γ, VASP relaxed twelve defect structures with PBEsol, and then, with r²SCAN, the best at each charge that the defect held. A relaxation stops, often at its first step in the second functional, once it is predicted to gain under 4 meV more in the first or 8 meV in the second, and that gain is counted. One that runs out of steps may have up to 50 meV left. The size correction (after Kumagai and Oba) uses a static permittivity of 11.9 to 13.2 by axis, from our DFT code's perturbation theory with r²SCAN. That functional gives this crystal a direct gap of only 0.33 eV, so the permittivity is a rough one, from a coarse k-mesh that avoids the points of high symmetry.", "VASP then relaxed the perfect cell and three of the defect's structures in DD-RSH-CAM, on the same lattice. The perfect cell's atoms moved by up to 0.01 Å, which gained 0.01 eV, and the defect's structures were given the same moves beforehand. The valence-band top is the perfect cell's highest level, moved by r²SCAN's step from its k-point to the true top. The gap of 0.98 eV is DD-RSH-CAM's by our DFT code on r²SCAN's structure, plus the 0.01 eV by which relaxing widened it at the cell's k-point. DD-RSH-CAM's share of exact exchange falls from 100% at short range to 12% at long range, which is the inverse of the crystal's electronic permittivity, and is half way between at 0.4 Å.", "The study in r²SCAN has these doubts. A separate search, for the crystal's doping limits, found this defect lower in the first supercell, with a formation energy at the valence-band top of 3.90 eV at a charge of +3. So which charges are stable isn't settled, nor is any level or energy that this undercuts. The hybrid started only from its structures, so a level beside a charge of +3 isn't settled here either.", "With r²SCAN, VASP also relaxed the states that are stable or nearly so in a larger supercell, of 144 atoms whose images lie 13.2 Å apart, and corrected them likewise. That changed their energies by +0.11 eV at +2, +0.13 eV at +1 and +0.27 eV at 0. DD-RSH-CAM wasn't run in that cell, and its energies at those charges are given the same changes.", "As the Fermi level rises through the gap, the defect's charge seems to go from +2 to +1, then 0. (+2/+1) is shallow: no deeper state of its electron was found, and a hydrogen-like model with a calculated band mass of 0.082 free-electron masses binds it by roughly 0.028 eV. (+1/0) is shallow: no deeper state of its electron was found, and a hydrogen-like model with a calculated band mass of 0.082 free-electron masses binds it by under 0.01 eV. No negative state was found to be stable in the gap.", "Counting from the valence-band top, the study from r²SCAN's energies, in HSE06's gap of 1.0 eV, has (+2/+1) shallow, about 0.028 eV from the conduction-band bottom by a hydrogen-like model; (+1/0) shallow, under 0.01 eV from the conduction-band bottom by a hydrogen-like model.", "At a charge of +2, it has 3 N at 1.34 to 1.39 Å, where Ga had 4 N at 1.97 to 2.04 Å (of which 1 N is now 3.23 Å away), and lies 0.7 Å off the site.", "The defect's own relaxation in DD-RSH-CAM gained 0.11 eV at +2, 0.05 eV at +1 and 0.11 eV at 0.", "No run was made at a negative charge, since the search stops where PBEsol shows no level of the defect's own for more electrons, so such a state isn't ruled out.", "The remaining notes are on the crystal's structure and ground state.", "Another structure of this formula, one from the Materials Project in space group P6_3mc, lies 26 meV per atom below the crystal.", "In r²SCAN, a gap as narrow as this crystal's is often half the real one, or less."]}, "run_times": {"this_property": ["Our DFT code, r²SCAN DFPT permittivity and Born charges with their ground state (8 atoms, 384 k-points, further k-points of its own for the field's response): 45 s on 16 vCPUs (AMD EPYC).", "Our DFT code, RPA@r²SCAN dielectric matrix at one q-point with its ground state (8 atoms, 6 k-points, 1,039 empty bands, 150 eV screening cutoff): 21 s on 16 vCPUs (AMD EPYC).", "Our DFT code, DD-RSH-CAM single point (8 atoms, 135 k-points): 55 s on 16 vCPUs (AMD EPYC).", "Our DFT code, DD-RSH-CAM's screened stand-in single point with band energies (8 atoms, 135 k-points, bands at 1 k-point): 74 s on 16 vCPUs (AMD EPYC).", "Our DFT code, r²SCAN single point (8 atoms, 80 k-points): 6 s on 4 vCPUs (Intel Xeon 6975P-C).", "Our DFT code, HSE06 single point with band energies (8 atoms, 135 k-points, bands at 1 k-point): 65 s on 16 vCPUs (AMD EPYC).", "Our DFT code, r²SCAN single point with band energies (8 atoms, 225 k-points, bands at 4 k-points): 16 s on 4 vCPUs (Intel Xeon).", "Our DFT code, r²SCAN DFPT permittivity and Born charges with their ground state (8 atoms, 80 k-points): 64 s on 16 vCPUs (AMD EPYC).", "Our DFT code, r²SCAN DFPT Γ-point phonons with their ground state (8 atoms, 80 k-points): 5.4 min on 16 vCPUs (AMD EPYC).", "pydefect, finite-size charge corrections, 11 runs: 2 to 3 s each on 4 vCPUs, summing to 25 s.", "Its runs, timed or not, include those on the perfect crystal, and the semilocal search for the defect's structures."]}}